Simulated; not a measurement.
{"formula": "Na2MnPa2Se6", "space_group": "C2/m", "property": "magnetic ground state among collinear orders", "method": {"name": "r²SCAN+rVV10", "program": "dft", "known_error": "On compounds of Ce, Yb and the actinides in our tests, it told rightly whether a magnet has a net moment or is an antiferromagnet in 29 of 41, and gave moments to 30 of 43 that have no magnetic order. Its competing phases and elements may have used any of our builds. Put on one zero, their energies agreed within 0.13 meV per atom in nine of ten, but about one magnetic run in fifty ended in another state."}, "notes": ["The moments are spins alone, and a site's is that within a sphere whose radius is about 0.4 of its atom's shortest bond.", "A label such as Se2 counts that element's sites, in the structure's order.", "The values with spin–orbit coupling rest on a further run, with no atom moved and the spins started along c. All the others leave it out.", "Few compounds of Pa have been made, so a missing competing phase is likelier than usual.", "A partly filled 5f shell has several states in r²SCAN, and a calculation can end in one that is up to 0.1 eV per atom above the lowest, with another gap and another ranking of the magnetic orders.", "The moments on protactinium are the spins alone, without the orbital moment, which opposes the spin and is usually as large or larger. The real moments on protactinium, and their order, may be quite different, or they may vanish.", "The fillings of the 5f orbitals in these states weren't compared, so some of the difference between them may not be a coupling of the spins.", "r²SCAN puts the filled 5f levels of protactinium too high and the empty ones too low, so the real gap may be much wider than r²SCAN's.", "With spin–orbit coupling a gap in r²SCAN+rVV10 is usually too narrow, so it needn't be nearer the real one than the gap without."], "caution": "Some of these results are doubtful; see the notes after them.", "values": {"magnetic_order": "antiferromagnetic", "kind_of_order_is_decided_in_this_method": true, "net_moment_μB_per_formula_unit": 0.0, "site_moments_μB": {"Mn": [4.46, -4.46], "Pa": [0.95, -0.95], "Se2": [0.05, -0.05, 0.02, -0.02]}, "with_spin_orbit": {"sizes_of_spin_moments_μB": {"Mn": 4.45, "Pa": 0.87}}, "without_it_on_the_same_k_points": {"sizes_of_spin_moments_μB": {"Mn": 4.46, "Pa": 0.95}}, "list_of_orders": [{"order": "the ground state's order (spins opposed in all of the Pa–Pa pairs at 3.91 Å, half of the Mn–Pa pairs at 4.02 Å, all at 4.08 Å and none of the Mn–Mn pairs at 7.29 Å)", "energy_meV_per_magnetic_atom": -56}, {"order": "spins opposed in all of the Pa–Pa pairs at 3.91 Å, half of the Mn–Pa pairs at 4.02 Å, all at 4.08 Å and all of the Mn–Mn pairs at 7.29 Å", "energy_meV_per_magnetic_atom": -55}, {"order": "spins opposed in all of the Pa–Pa pairs at 3.91 Å, half of the Mn–Pa pairs at 4.02 Å, none at 4.08 Å and none of the Mn–Mn pairs at 7.29 Å", "energy_meV_per_magnetic_atom": -54}, {"order": "parallel spins", "energy_meV_per_magnetic_atom": 0}, {"order": "Mn opposed to Pa (spins opposed in none of the Pa–Pa pairs at 3.91 Å, all of the Mn–Pa pairs at 4.02 Å, all at 4.08 Å and none of the Mn–Mn pairs at 7.29 Å)", "energy_meV_per_magnetic_atom": 2.2}]}, "structure": {"cell": {"a": 7.072, "b": 12.284, "c": 7.259, "beta": 108.75}, "sites": [["Na", "4g", 0, 0.1676, 0], ["Mn", "2c", 0, 0, 0.5], ["Pa", "4h", 0, 0.3343, 0.5], ["Se", "4i", 0.2432, 0, 0.2735], ["Se", "8j", 0.24, 0.1645, 0.7302]], "relaxed_in": "r²SCAN+rVV10", "starting_structure": "a calculated one from the Alexandria database"}, "ground_state": {"method": "r²SCAN+rVV10", "program": "dft", "energy_above_hull_meV_per_atom": 54}, "notes_on_the_results": {"notes": ["By their coarse meshes of k-points, the list's energies can be several meV off.", "Spins are opposed in all of the Pa–Pa pairs at 4.07 Å and in half of the Mn–Pa pairs at 4.08 Å. The spins form alternating (110) layers, 2.0 Å apart.", "This is the lowest state found from 12 collinear starts. The list's distances and energies, per Mn or Pa atom, are from rougher runs with fewer k-points, on the structure to which parallel spins first relaxed. With the two compared states relaxed and with the full k-points, this state lies 54 meV per Mn or Pa atom below parallel spins. The list leaves out further states, from −54 up. In the list, the states at 0 and +2.2 are metals.", "Parallel spins gain 18.6 meV per Mn or Pa atom by a distortion that changes the crystal's symmetry, to which an opposed order led, and the comparison allows for that. Much of that gain may come from another filling of the f orbitals, and not from the atoms' moves.", "The ground state's band edges weren't searched for again with spin–orbit coupling, so its gap with that may be too wide."]}}